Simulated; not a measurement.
{"formula": "C12H9N3O2S", "space_group": "P-1", "property": "refractive index and optical absorption", "method": {"name": "r²SCAN+rVV10 by independent particles, moved to HSE06's gap, without excitons, local fields, phonons or spin–orbit coupling", "program": "dft", "known_error": "In our tests on three crystals of molecules or rare-gas atoms the refractive index was 6 to 9% too high, partly because their relaxed cells are denser than the measured ones."}, "notes": ["Local fields, which are strong in a molecule or a molecular ion, would lower the index most along its bonds, and can halve the birefringence, though they hardly changed a carbonate's.", "The onsets rest on HSE06's gap, which is too narrow in such crystals, and leave out excitons, which lower a real edge and so take back much of that error, or reverse it. In our two tests, that gap lay 0.3 and 0.4 eV above the measured edge of absorption.", "Coordinates of k are in the reciprocal axes of the conventional cell.", "The remaining notes are on the crystal's structure and ground state.", "In a crystal of molecules, the gap in r²SCAN+rVV10 was typically 35 to 45% narrower than by G₀W₀ in our tests."], "structure": {"cell": {"a": 7.618, "b": 7.932, "c": 10.105, "alpha": 89.68, "beta": 68.98, "gamma": 73.73}, "sites": [["C", "2i", 0.0151, 0.2647, 0.4387], ["C", "2i", 0.0353, 0.1951, 0.5644], ["C", "2i", 0.1126, 0.7231, 0.3039], ["C", "2i", 0.1664, 0.1889, 0.3046], ["C", "2i", 0.1996, 0.0507, 0.5544], ["C", "2i", 0.2424, 0.599, 0.8814], ["C", "2i", 0.2595, 0.3387, 0.9574], ["C", "2i", 0.2686, 0.5838, 0.302], ["C", "2i", 0.278, 0.5269, 0.4317], ["C", "2i", 0.2896, 0.2033, 0.0545], ["C", "2i", 0.3233, 0.0465, 0.2976], ["C", "2i", 0.3391, 0.9781, 0.4231], ["H", "2i", 0.1, 0.7709, 0.2058], ["H", "2i", 0.1825, 0.5249, 0.7024], ["H", "2i", 0.212, -0.0015, 0.651], ["H", "2i", 0.2761, 0.0803, 0.0164], ["H", "2i", 0.3815, 0.5152, 0.2026], ["H", "2i", 0.4009, 0.4164, 0.4319], ["H", "2i", 0.4368, 0.1827, 0.0579], ["H", "2i", 0.4376, 0.9863, 0.1964], ["H", "2i", 0.4658, 0.8671, 0.4135], ["O", "2i", 0.1426, 0.2708, 0.1915], ["O", "2i", 0.2711, 0.5009, 0.9889], ["N", "2i", 0.1414, 0.5983, 0.5573], ["N", "2i", 0.2207, 0.4882, 0.793], ["N", "2i", 0.2281, 0.3256, 0.8414], ["S", "2i", 0.2389, 0.8074, 0.8757]], "relaxed_in": "r²SCAN+rVV10", "starting_structure": "a measured one from the Crystallography Open Database"}, "values": {"refractive_index_at_long_wavelengths": 1.88, "electronic_permittivity": 3.53, "refractive_index_at_589_nm": 1.95, "refractive_index_at_589_nm_by_polarisation": {"at 25° from a": 1.72, "nearly perpendicular to the ab plane": 2.01, "at 42° from b": 2.12}, "birefringence_at_long_wavelengths": 0.339, "birefringence_at_589_nm": 0.399, "abbe_number": 14, "onset_of_direct_absorption_at_1_per_μm_eV": 3.47, "onset_above_band_gap_eV": 0.29, "onset_of_direct_absorption_at_10_per_μm_eV": 3.61, "direct_absorption_at_589_nm_per_μm": 0, "efficiency_of_an_ideal_solar_cell_0.5_μm_thick_by_direct_absorption_percent": 1.5}, "ground_state": {"method": "r²SCAN+rVV10", "program": "dft", "energy_above_hull_meV_per_atom": 283, "magnetic_order": "none"}, "notes_on_the_results": {"notes": ["Every transition is moved up by 0.73 eV, which makes the least direct gap 3.18 eV, as in HSE06. That is also its band gap.", "The transition across r²SCAN+rVV10's least direct gap, at the zone-boundary point k = (0.5, 0, 0), is forbidden or nearly so: its Kane energy 2|p|²/m is under 0.01 eV. The first transition at that point whose mean Kane energy is 1 eV or more lies 1.64 eV higher.", "Some polarisation reaches 1 per μm at 3.45 eV, and at 3.87 eV all of them do, a spread of 0.43 eV. The first polarisation lies at 40° from c and the last at 24° from a, 89° apart.", "Up to 10 eV, the mean ε₂, smoothed by 0.1 eV, has 6 peaks, of which the lowest in energy and the most prominent are 1.4 at 3.9 eV, 7.2 at 4.9 eV, 2.6 at 5.9 eV and 2.1 at 7.9 eV.", "Sunlight (AM1.5G) offers 1.1 mA/cm² above the band gap of 3.18 eV, of which a film 500 nm thick on a mirror, with no reflection at its front, absorbs 0.6. With only the radiative loss of a perfect absorber with that gap, a film's efficiency would be 1.5%.", "The remaining notes are on the crystal's structure and ground state.", "Its volume ends 6% smaller than in the measured structure from which it began. The calculation leaves out thermal and zero-point expansion."]}, "run_times": {"this_property": ["HSE06 single point with band energies (54 atoms, 18 k-points, bands at 6 k-points): 31 s on 32 vCPUs (Intel Xeon).", "r²SCAN+rVV10 single point with independent-particle optics (54 atoms, 40 k-points, 221 bands, k·p interpolation between the k-points): 76 s on 16 vCPUs (Intel Xeon).", "r²SCAN+rVV10 single point with independent-particle optics (54 atoms, 40 k-points, 1 k-point for the optics, 70 empty bands): 70 s on 16 vCPUs (Intel Xeon).", "Together these used 55 vCPU-minutes."]}}